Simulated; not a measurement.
{"step": "CH3O* → CH3* + O*", "face": "IrSi(011)", "about": "Part of a network of reactions for the thermal atomic layer deposition of IrSi on itself. The slab was cut from the crystal at rev-vdW-DF2's lattice (a = 5.556, b = 3.295, c = 6.265 Å), and is 7.4 Å thick, with its lowest 50% of atoms held and Si outermost. In rev-vdW-DF2 it had the lowest surface energy, by only 1 to 3%, of 38 endings of 9 low-index faces that aren't polar, each in its smallest cell, at chemical potentials midway between those of the film's equilibria with its two neighbouring solids. In rev-vdW-DF2's tests of this slab with Cl, CO and an adatom, a finer k-mesh than the energies' moved an energy of adsorption by up to 0.03 eV (1.6%), and more held layers by 0.07 eV (4.1%), where the percentages are of those energies' mean size.", "method": "Plane-wave PAW DFT in our DFT code. rev-vdW-DF2 made the structures and vibrations, from starts that learned potentials proposed, and r²SCAN+rVV10, optB88-vdW and RPBE are single points on those structures. optB88-vdW is close kin to rev-vdW-DF2, so their agreement shows little, and RPBE has no dispersion, so it binds large fragments too weakly. A star marks what is adsorbed. Each fragment is alone in its cell on a clean face, where a film that grows is crowded and rough. Energies are electronic, with no zero-point energy unless they say so. The slab is Ir48Si48, with its lowest 48 atoms held, in a cell of 1.57 nm² by 25 Å, with a dipole correction. Its k-mesh is 2×2 shifted for structures and 2×2 shifted for energies, which are extrapolated from a Gaussian smearing of 0.2 eV. Each energy had a search for lower electronic states. rev-vdW-DF2's also tested for a magnet, and the other methods have spin only where it found one. Wavenumbers are with the slab held still, so by the reduced mass the stretch of a bond to one of its atoms is too low, by up to about half where that atom is much the lighter. Reactants and products are each at their lowest found, and apart, from runs that aren't among those timed here. Atoms count as bonded within 1.22 times the sum of their covalent radii plus 0.1 Å, and hollows of different stacking aren't told apart.", "search": "The learned potential PET-MAD began 18 scans and 40 guesses with the bonds half made, and refined the lowest, which it also tried at 24 other places. Another learned potential climbed from 32 copies of the lowest tops. DFT tried 3 of the lowest paths, and a lower one may exist. Moves between sites and conformers are taken to be faster than the step. One calculator jumped between all these structures, which is the likely cause of any warning on its trajectory's energy.", "known_errors": ["Against 15 barriers of small molecules on Ru, Rh, Ir and NiAl, derived from measurements (three are those of functionals that match molecular beams, one of them RPBE), the mean absolute error was 0.41 eV (46% of the mean size) in rev-vdW-DF2, 0.50 (55%) in r²SCAN+rVV10, 0.35 (39%) in optB88-vdW and 0.16 (18%) in RPBE. On average rev-vdW-DF2 put the 7 from the gas 0.56 eV (77%) too low, the 5 splittings on the surface 0.29 eV (31%) too low and the 3 recombinations 0.28 eV (22%) too high. In rev-vdW-DF2, 29 differences between them of over 0.2 eV (0.87 on average) were 58% off, and 86% had the right sign. So rev-vdW-DF2 missed our pass mark (0.2 eV and 25%, with differences under 50% off and 85% right in sign). RPBE met it. Trends between faces are barely tested. No measured case had a halogen, a precursor or a large ligand, or was on Mo or a silicide.", "A random 162 steps were searched again on PET-MAD alone, about three times as hard and from another seed. In rev-vdW-DF2 its top was over 0.1 eV lower (about 14% of a typical barrier) in 24, and that much higher in 11. Only 10 of the lower ones were converged saddles that lead to the products, and those were at most 0.5 eV lower.", "As a test of the program alone, VASP made r²SCAN+rVV10 single points on the same structures for 1099 steps of smaller fragments without spin. Its barriers differed from our DFT code's by a mean 0.004 eV (0.6% of their mean size), and by at most 0.03."], "outcome": "The top is a saddle that was converged on DFT's forces, with a negative curvature along its mode. DFT relaxations from its two sides gave the structures before and after it. Those could stop at 0.05 eV/Å, so either may be a shelf and no true minimum.", "top_above_the_reactants_eV": {"rev-vdW-DF2": 2.22, "r²SCAN+rVV10": 2.34, "optB88-vdW": 2.29, "RPBE": 2.4, "range": "0.18 eV, 8% of their mean size (0.12 eV without RPBE)"}, "reaction_energy_eV": {"rev-vdW-DF2": 0.14, "r²SCAN+rVV10": 0.06, "optB88-vdW": 0.13, "RPBE": 0.18, "range": "0.12 eV, 94% of their mean size (0.08 eV without RPBE)", "signs": "agree"}, "rates": {"about": "By transition-state theory, at kT/h over the highest in free energy of the top and the two sides, with no tunnelling, diffusion or count of equivalent paths. Where two fragments meet, a constant is per site, and is to be multiplied by both coverages. The adsorbate's atoms vibrate harmonically on a rigid slab, with imaginary modes and those under 50 cm⁻¹ raised to that, which understates the entropy of what is loosely bound.", "°C": [200, 300, 400], "forward": {"rev-vdW-DF2_zero_point_change_to_the_top_eV": -0.12, "rev-vdW-DF2_prefactor_over_the_top_at_300_°C_per_s": "7.8e+11", "log10_rate_constant_per_s": {"rev-vdW-DF2": [-10.5, -6.6, -3.8], "r²SCAN+rVV10": [-11.7, -7.6, -4.6], "optB88-vdW": [-11.2, -7.1, -4.3], "RPBE": [-12.4, -8.1, -5.1], "range": [1.9, 1.5, 1.3], "range_without_RPBE": [1.2, 1.0, 0.8]}}, "backward": {"rev-vdW-DF2_zero_point_change_to_the_top_eV": -0.05, "rev-vdW-DF2_prefactor_over_the_top_at_300_°C_per_s": "2.1e+12", "log10_rate_constant_per_s": {"rev-vdW-DF2": [-9.4, -5.6, -2.9], "r²SCAN+rVV10": [-11.4, -7.3, -4.3], "optB88-vdW": [-10.1, -6.2, -3.5], "RPBE": [-10.8, -6.8, -3.9], "range": [2.0, 1.7, 1.4], "range_without_RPBE": [2.0, 1.7, 1.4]}}}, "in_rev-vdW-DF2": {"apart": {"CH3O*": "O to 1 Si", "CH3*": "C to 1 Si", "O*": "O to 1 Ir and 1 Si"}, "along_the_path": {"before": {"eV_against_the_top_on_the_structures_mesh": -2.21, "parting_C1–O5_Å": 1.43, "bonded": "O to 1 Si"}, "top": {"eV_against_the_top_on_the_structures_mesh": 0.0, "parting_C1–O5_Å": 2.04, "bonded": "C to 1 Ir; H to 1 Ir; O to 1 Si"}, "after": {"eV_against_the_top_on_the_structures_mesh": -0.94, "parting_C1–O5_Å": 2.97, "bonded": "C to 1 Ir; O to 1 Si"}}, "at_the_top": {"bonds_to_the_slab_Å": {"C1–Ir(s)": [2.2], "H4–Ir(s)": [1.91], "O5–Si(s)": [1.6]}, "own_bonds_Å": {"C1–H2": 1.09, "C1–H3": 1.09, "C1–H4": 1.18}, "bader_charge_e": -1.08, "bader_charges_e": {"C1": -0.03, "H2": 0.09, "H3": 0.08, "H4": 0.02, "O5": -1.23}, "work_function_eV": {"clean": 4.95, "with_it": 5.09}, "d_band_centre_of_the_bonded_atoms_when_clean_eV": -2.14, "largest_move_of_a_slab_atom_Å": 0.25, "wavenumbers_cm-1": "502i 124 165 183 285 423 710 761 867 1215 1235 1410 2147 3046 3146", "structure_Å": "C1 0.00 0.00 1.70; H2 1.03 0.07 2.05; H3 -0.76 0.09 2.48; H4 -0.13 -1.07 1.21; O5 -0.02 2.03 1.80; Ir(s) -0.45 -0.18 -0.45; Si(s) -0.30 2.24 0.23"}}, "run_times": ["a search for a fragment's poses with the learned potential PET-MAD (101 atoms): 374 s on 16 vCPUs (Intel Xeon).", "a search for a step's saddles with the learned potential PET-MAD (101 atoms): 1,597 s on 16 vCPUs (Intel Xeon).", "rev-vdW-DF2 search for a saddle and its ends in our DFT code, with the learned potential PET-MAD choosing the steps (101 atoms): 2,112 s on 16 vCPUs (Intel Xeon).", "rev-vdW-DF2 relaxation of a slab in our DFT code (96 atoms): 55 s on 16 vCPUs (AMD EPYC).", "rev-vdW-DF2 single point on a slab in our DFT code, with a search for lower electronic states, 3 runs (96 to 101 atoms): 29 to 734 s each on 16 vCPUs (AMD EPYC, Intel Xeon).", "r²SCAN+rVV10 single point on a slab in our DFT code, with a search for lower electronic states, 2 runs (96 to 101 atoms): 116 to 145 s each on 16 vCPUs (AMD EPYC).", "optB88-vdW single point on a slab in our DFT code, with a search for lower electronic states, 2 runs (96 to 101 atoms): 31 to 40 s each on 16 vCPUs (AMD EPYC).", "RPBE single point on a slab in our DFT code, with a search for lower electronic states, 2 runs (96 to 101 atoms): 21 to 59 s each on 16 vCPUs (AMD EPYC, Intel Xeon).", "searches for saddles and their ends with a learned potential, and not DFT (101 atoms): 9 s on one shared H100.", "rev-vdW-DF2 force constants of an adsorbate by finite differences in our DFT code (101 atoms): 681 s on 16 vCPUs (AMD EPYC)."]}